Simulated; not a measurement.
{"formula": "V2CuSn", "space_group": "P4/mmm", "property": "plasma frequency and Fermi velocity", "method": {"name": "r²SCAN", "program": "The DFT code and BoltzTraP2 26.3.1", "known_error": "In our tests on 28 metals, its plasma frequencies missed the measured ones by 13% in the median and were mostly too high, most of all in the magnets Fe and FeSn, at 1.7 and 2.6 times the measured."}, "notes": ["BoltzTraP2 interpolated the bands from 165 irreducible k-points. The sums over the Fermi surface are at 300 K, without spin–orbit coupling. The plasma frequency is Drude's, unscreened. All electrons are taken to have one mean free path λ, which isn't calculated. Correlations that make electrons heavier are left out.", "These are the figures of the magnetic order that is given, and can change much with that order.", "The remaining notes are on the crystal's structure and ground state.", "r²SCAN can give a metal moments that are too large, or that the real one lacks, and can choose the wrong order.", "r²SCAN's large moments on V made several metals' volumes over 5% too large in our tests."], "structure": {"cell": {"a": 3.822, "c": 4.182}, "sites": [["V", "2e", 0, 0.5, 0.5], ["Cu", "1a", 0, 0, 0], ["Sn", "1c", 0.5, 0.5, 0]], "relaxed_in": "r²SCAN", "starting_structure": "a calculated one from the Alexandria database"}, "values": {"plasma_frequency_eV": 3.75, "rms_fermi_velocity_1e5_m_per_s": 4.66, "resistivity_times_mean_free_path_1e-16_ohm_m2": 17.2, "lowest_plasma_frequency_eV": 3.48, "highest_plasma_frequency_eV": 4.25, "resistivity_times_mean_free_path_along_best_axis_1e-16_ohm_m2": 13.5, "resistivity_times_mean_free_path_along_worst_axis_1e-16_ohm_m2": 19.9}, "ground_state": {"method": "r²SCAN", "program": "dft", "energy_above_hull_meV_per_atom": 30, "magnetic_order": "antiferromagnetic"}, "notes_on_the_results": {"notes": ["The plasma frequency is 3.48 eV in the ab plane and 4.25 along c, with a root mean square of 3.75. On their own k-mesh, these sums have 0.38 states per eV and atom at the Fermi level.", "The resistivity times λ is 19.9 × 10⁻¹⁶ Ω m² in the ab plane and 13.5 along c, with a harmonic mean of 17.2."]}, "run_times": {"this_property": ["r²SCAN single point with band energies, 3 runs (8 atoms, 726 k-points, spin-polarised): from 11 s (bands at 72 k-points) to 17 s (bands at 320 k-points) on 16 vCPUs (AMD EPYC), summing to 42 s.", "BoltzTraP2, band interpolation and Boltzmann transport, 2 runs (8 atoms, 8 bands): 8 s (72 irreducible k-points) and 9 s (165 irreducible k-points) on 4 vCPUs (AMD EPYC).", "Together these used 12 vCPU-minutes."]}}